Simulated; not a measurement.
{"formula": "Sc4Ni3Ir", "space_group": "Pmmm", "property": "Bader charges", "method": {"name": "r²SCAN, with Bader's analysis of the density", "program": "our DFT code", "known_error": "In our tests on over 100 crystals, our DFT code's and VASP's mean charges of an element differed by 0.01 e in the median, and by about 0.3 e at most, in perchlorates, where our DFT code's match a calculation with all the electrons."}, "notes": ["Sites are numbered by element in the order of the structure's list, and are given only where an element's atoms differ by 0.05 e or more.", "A Bader charge is not an oxidation state: in a salt it's usually smaller, and in an alloy it also counts how the atoms share the space.", "Our own script averages the atoms' charges, and gives any maximum of the density on a bond between two like atoms of a non-metal or metalloid to those atoms.", "Electrons between the atoms, as in an electride, count as an atom's unless the density has a maximum there.", "The values leave out spin–orbit coupling."], "values": {"mean_charges_e": {"Sc": 1.52, "Ni": -1.37, "Ir": -1.99}, "charges_of_unlike_sites_e": {"Sc1": 1.49, "Sc2": 1.56, "Sc3": 1.52, "Ni1": -1.48, "Ni2": -1.31}, "mean_basin_volumes_Å3": {"Sc": 10.5, "Ni": 20.0, "Ir": 25.3}}, "structure": {"cell": {"a": 3.137, "b": 4.505, "c": 8.996}, "sites": [["Sc", "1a", 0, 0, 0], ["Sc", "1c", 0, 0, 0.5], ["Sc", "2r", 0, 0.5, 0.2464], ["Ni", "1f", 0.5, 0.5, 0], ["Ni", "2s", 0.5, 0, 0.2507], ["Ir", "1h", 0.5, 0.5, 0.5]], "relaxed_in": "r²SCAN", "starting_structure": "a calculated one from the Alexandria database"}, "ground_state": {"method": "r²SCAN", "program": "our DFT code", "energy_above_hull_meV_per_atom": 9, "magnetic_order": "none"}, "run_times": {"this_property": ["Our DFT code, r²SCAN single point with Bader charges (8 atoms, 704 k-points): 33 s on 4 vCPUs (AMD EPYC)."]}}